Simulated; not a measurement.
{"formula": "MgTcF6", "space_group": "P-31c", "property": "magnetic ground state among collinear orders", "method": {"name": "r²SCAN", "program": "dft", "known_error": "On insulators without a U in our tests, it told rightly whether a magnet has a net moment or is an antiferromagnet in 124 of 135, missed measured ordered moments by 0.4 μB on average, and gave an order to 9 of 22 that really have none. Its competing phases and elements may have used any of our builds. Put on one zero, their energies agreed within 0.13 meV per atom in nine of ten, but about one magnetic run in fifty ended in another state."}, "notes": ["The moments are spins alone, and a site's is that within a sphere whose radius is about 0.4 of its atom's shortest bond. That holds only a third to three quarters of a 4d or 5d ion's spin."], "caution": "Some of these results are doubtful; see the notes after them.", "structure": {"cell": {"a": 4.969, "c": 9.29}, "sites": [["Mg", "2c", "1/3", "2/3", 0.25], ["Tc", "2b", 0, 0, 0], ["F", "12i", 0.0294, 0.3307, 0.1222]], "relaxed_in": "r²SCAN", "starting_structure": "a calculated one from the Alexandria database"}, "values": {"magnetic_order": "antiferromagnetic", "kind_of_order_is_decided_in_this_method": true, "net_moment_μB_per_formula_unit": 0.0, "site_moments_μB": {"Tc": [1.74, -1.74], "F": [0.07, -0.07]}, "list_of_orders": [{"order": "the ground state's order (spins opposed in all of the Tc–Tc pairs at 4.65 Å and none at 4.97 Å)", "energy_meV_per_magnetic_atom": -1.0}, {"order": "spins opposed in all of the Tc–Tc pairs at 4.65 Å and 2/3 at 4.97 Å", "energy_meV_per_magnetic_atom": -0.9}, {"order": "spins opposed in half of the Tc–Tc pairs at 4.65 Å and none at 4.97 Å", "energy_meV_per_magnetic_atom": -0.5}, {"order": "spins opposed in half of the Tc–Tc pairs at 4.65 Å and 2/3 at 4.97 Å", "energy_meV_per_magnetic_atom": -0.4}, {"order": "parallel spins", "energy_meV_per_magnetic_atom": 0}]}, "ground_state": {"method": "r²SCAN", "program": "dft", "energy_above_hull_meV_per_atom": 10}, "notes_on_the_results": {"notes": ["By their coarse meshes of k-points, the list's energies can be several meV off.", "The crystal lies 10 meV per atom above another structure of this formula, one built by analogy with a form of MgMnF₆, in space group R-3.", "Spins are opposed in all of the Tc–Tc pairs at 4.65 Å and in none at 4.97 Å. The spins form alternating (001) layers, 4.6 Å apart.", "This is the lowest state found from eight collinear starts. The list's distances and energies, per Tc, are from rougher runs with fewer k-points, on the structure relaxed from parallel spins. With the full k-points, and relaxed only where that promised a gain, this state lies 1.0 meV per Tc below parallel spins. Relaxing this order promised next to no gain, so its structure is the one to which the parallel start relaxed. The list leaves out further states, from +0.1 up.", "Without a U, the gap in r²SCAN of a compound with moments on an open d shell can be several times too narrow."]}}